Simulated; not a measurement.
{"formula": "V4Al5", "space_group": "C2/m", "property": "orbital make-up of the electronic states", "method": {"name": "r²SCAN, with Löwdin's projections of the states", "program": "our DFT code", "known_error": "In our tests on 61 crystals, our DFT code and VASP agreed within 0.05 eV on a centre and 1 point on a share nine times in ten, but another choice of orbitals often changes a share by 10 to 60% of itself, and typically moves a centre by 0.1 eV, or by 0.3 for an early metal's d and 0.7 for a metal's p."}, "notes": ["Our DFT code projects the states on free atoms' orbitals, made orthogonal by Löwdin's method, and our own script averages over energy, so counts and shares are approximate.", "A shell's centre is the mean energy of the middle 80% of its filled states, over all its element's atoms, and its marks are the means around their 10% and 90% points. Its count includes its share of the bonds, so a formally empty shell has one too.", "Energies are from the Fermi level, and states are counted down to −17 eV. A shell may have gaps between its marks, so its centre is a mean and needn't be a level. Weight in a distant band can pull a mark far out, and the centre too.", "Densities of states are of both spins, and are converged to about 5%, except beside narrow peaks and in dips. Those at the Fermi level are averaged over about 0.1 eV, so beside a steep edge they take in its tail.", "The rest of the states lies in shells that aren't named, such as most elements' outer s, or in no orbital, as between the atoms. Most metals' empty p shells aren't projected on, so their neighbours' counts and shares take in part of that weight.", "The remaining notes are on the crystal's structure and ground state.", "r²SCAN can give a metal moments that are too large, or that the real one lacks, and can choose the wrong order.", "r²SCAN's large moments on V made several metals' volumes over 5% too large in our tests."], "caution": "The crystal's structure or ground state is in some doubt; see the notes after the results.", "values": {"filled_shells": {"V 3d": {"electrons_per_atom": 4.0, "centre_eV": -1.57, "lower_mark_eV": -3.7, "upper_mark_eV": -0.5}, "Al 3p": {"electrons_per_atom": 2.3, "centre_eV": -3.54, "lower_mark_eV": -7.4, "upper_mark_eV": -1.0}}, "states_at_the_fermi_level_per_eV_per_atom": 0.38, "mean_states_per_eV_per_atom_in_ranges_from_the_fermi_level": {"−1.5 to 0 eV": 0.85, "−0.3 to 0 eV": 0.41, "0 to 0.3 eV": 0.24, "0 to 1.5 eV": 0.61}, "shares_at_the_fermi_level_percent": {"V 3d": 65, "Al 3p": 24, "the rest": 11}, "states_at_the_fermi_level_per_eV_per_atom_of_its_element": {"V 3d": 0.56, "Al 3p": 0.16}}, "structure": {"cell": {"a": 9.504, "b": 3.36, "c": 8.817, "beta": 109.51}, "sites": [["V", "4i", 0.0113, 0, 0.3366], ["V", "4i", 0.3475, 0, 0.7787], ["Al", "2a", 0, 0, 0], ["Al", "4i", 0.3306, 0, 0.1211], ["Al", "4i", 0.3318, 0, 0.4388]], "relaxed_in": "r²SCAN", "starting_structure": "a calculated one from the Alexandria database"}, "ground_state": {"method": "r²SCAN", "program": "our DFT code", "energy_above_hull_meV_per_atom": 68, "magnetic_order": "antiferromagnetic"}, "notes_on_the_results": {"notes": ["Within 1.5 eV of the Fermi level the density of states, per eV and atom and averaged over about 0.1 eV, is highest (1.34) at −1.30 eV. It stays above half of that from −2.28 to −0.68 eV, which reaches beyond those 1.5 eV. Within 1.5 eV of the Fermi level it is lowest (0.19) at +0.20 eV.", "The remaining notes are on the crystal's structure and ground state.", "Against the structure on which the magnetic orders were first compared, the lowest one's relaxation strains the crystal by up to 2.7% and shifts atoms by up to 0.08 Å."]}, "run_times": {"this_property": ["Our DFT code, r²SCAN single point with density of states (18 atoms, 220 k-points, 1,280-point k-mesh for the density of states, spin-polarised): 3.8 min on 16 vCPUs (Intel Xeon)."]}}